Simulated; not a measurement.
{"material": "amorphous SiO₂/largely crystalline HfO₂ with an oxide layer of Th", "family": "dipole layers between amorphous silica and largely crystalline hafnia", "design": {"dopant": "Th", "codopant": null, "share": 50}, "added_cations_1e14_per_cm2": {"Th": 7.26}, "method": "Learned potentials made this structure. NEP89 quenched the two films, and PET-MAD relaxed them, and then, with every mass set to 25 u, melted the middle of the stack at 5000 K, held it at 3200 K for 4.5 ps, cooled it to 1400 K in 9 ps and then to 100 K, and relaxed it. r²SCAN at 500 eV (PAW, Γ point, dipole correction) then relaxed it for up to 12 steps, towards 0.12 eV/Å. Atoms tagged 0 stayed where the potentials put them, and those tagged 2 moved as one body. The undoped stacks' and crystalline oxides' values were calculated beforehand in the DFT code, with the same PAW files. A threshold shift is the vacuum step of a blank, which is the same stack with a layer of HfO₂, less this stack's.", "check_against_measurements": "This method missed its check: for six elements, differences between mean shifts were 0.32 V off, where 0.25 was allowed and predicting no change gives 0.44. That supports a large change's direction, and not its size. The other quantities are unchecked. No measured shift was compared for Th.", "limits": "There is no silicon channel, gate metal or fixed charge, and the layer was put at the interface by hand. The potentials have no explicit long-range electrostatics. PET-MAD's energies favour large dipoles more than r²SCAN's do, so it probably exaggerates differences between layers. The slab's free faces can set its gap. The melt's height is fixed by an assumed volume for each oxide, which the added thickness mostly repeats.", "note": "This is one small glass. Its step scatters from glass to glass by 0.6 to 1.2 V, depending on the layer, so only the mean of many is a prediction. A state's shares are as the DFT code divides it among the atoms, and another division would give other shares.", "zero_of_the_shifts": "The blank only adds HfO₂ to HfO₂, which should shift nothing, yet its vacuum step lies 0.26 ± 0.05 V from that of the stack with no layer, for an unknown cause. So the zero of these shifts is unsure by about that much, and those from the blank were mostly more negative than the measured ones.", "threshold_shift_of_all_cells_V": {"mean": -0.469, "standard_error": 0.066, "cells": 127, "mean_from_the_stack_with_no_layer": -0.197}, "r2SCAN": {"vacuum_step_hafnia_less_silica_eV": -0.044, "slab_gap_eV": 3.219, "highest_filled_state_shares": {"Si": 0.0, "O": 0.89, "Hf": 0.02, "Th": 0.09}, "lowest_empty_state_shares": {"Si": 0.43, "O": 0.57, "Hf": 0.0, "Th": 0.0}, "threshold_shift_V": -0.807, "largest_force_left_eV_per_angstrom": 0.101, "dopants": {"Th": {"effective_coordination_number": 5.68, "oxygen_bond_angstrom": 2.348, "share_of_its_oxygens_on_Si": 0.38, "share_of_its_oxygens_on_Hf": 0.5}}, "Si_O_Si_bridges": 42, "oxygens_on_one_Si": 11, "O_O_bonds": 0}, "structure_from_the_learned_potentials": {"cell_angstrom": [10.5, 10.5, 30.0], "elements": "Si O Si O O O O O O Si O O O O Si Si O Si O Si O O O O Si O Si Si O O Si O O Si Si Si O O O Si O Si O O O Si Si Si Si O O O O O O O O O O O Si Si O O Si O O Si O O O O O O O Hf Hf O O Hf O O O Hf O O Hf O Hf O O Hf O Hf O O Hf Hf O O Hf O O Hf O O O O Hf Hf Hf O O O O O Hf O Hf O O O O O O O O Hf Hf O O O Hf Hf Hf O O O O O O Hf Hf O O O Th O Th O Th O O O O O Th Th Th O O Th O O Th O O O", "tags": "000101000011010100011110011110011111011001010010000110010001110111100011112121111121212121212111112212112121222211122122222112111221221212221222111111111111111111111111", "positions_angstrom": [[9.522, 5.212, 6.596], [1.116, 10.161, 7.807], [8.882, 2.516, 6.59], [0.847, 7.291, 13.045], [2.77, 6.05, 5.764], [3.349, 6.337, 14.497], [8.828, 3.955, 5.813], [6.67, 3.954, 9.162], [2.35, 8.626, 5.882], [1.227, 9.735, 6.217], [8.163, 2.882, 12.711], [9.376, 5.064, 13.001], [7.623, 1.512, 6.322], [4.596, 8.263, 10.293], [9.323, 7.994, 6.536], [3.367, 4.4, 9.336], [2.025, 3.406, 5.501], [4.542, 7.228, 9.047], [2.175, 1.933, 7.552], [2.924, 0.163, 11.207], [8.499, 0.762, 11.236], [0.751, 1.742, 9.735], [4.492, 0.055, 11.56], [5.944, 7.46, 8.228], [6.15, 8.318, 6.848], [2.1, 9.405, 11.801], [9.267, 3.867, 11.951], [10.451, 8.269, 9.446], [2.797, 0.183, 9.585], [8.635, 5.38, 7.964], [1.447, 2.0, 6.095], [6.788, 9.48, 10.52], [6.155, 2.212, 11.046], [5.426, 9.17, 11.398], [8.225, 1.19, 12.84], [1.396, 2.702, 10.933], [1.71, 0.561, 5.374], [4.238, 3.078, 9.563], [4.827, 4.788, 12.699], [3.375, 7.465, 6.332], [9.518, 6.581, 5.754], [3.025, 7.606, 15.546], [7.717, 8.217, 6.428], [4.237, 5.738, 9.638], [3.365, 7.484, 7.958], [2.111, 4.739, 6.478], [1.802, 7.788, 11.898], [8.258, 4.146, 8.939], [6.875, 0.624, 7.489], [3.033, 4.495, 7.773], [9.944, 7.774, 8.042], [5.616, 8.716, 12.907], [0.174, 3.056, 11.895], [5.924, 9.937, 6.941], [8.842, 2.826, 8.187], [9.465, 9.234, 10.171], [4.935, 7.755, 5.877], [0.576, 4.932, 6.976], [10.242, 9.147, 5.848], [1.079, 7.6, 10.291], [8.129, 10.217, 10.051], [5.789, 2.673, 9.59], [5.98, 1.523, 8.481], [4.097, 1.354, 14.573], [3.507, 5.639, 12.991], [8.908, 4.304, 10.418], [7.029, 8.388, 16.235], [1.67, 0.915, 8.704], [10.326, 1.927, 6.218], [8.086, 10.448, 8.334], [2.054, 4.039, 10.253], [2.28, 4.564, 13.082], [6.761, 9.272, 18.892], [1.632, 8.861, 20.087], [1.401, 4.695, 24.621], [10.176, 7.784, 20.405], [8.406, 6.14, 23.091], [6.688, 4.004, 19.04], [8.426, 8.947, 20.694], [1.236, 0.058, 18.987], [9.516, 6.597, 15.212], [1.502, 3.625, 20.318], [6.649, 2.304, 22.615], [10.178, 2.668, 20.473], [1.394, 2.251, 24.559], [4.984, 1.102, 20.889], [3.15, 3.547, 24.198], [8.378, 6.433, 20.831], [6.651, 3.554, 24.202], [1.338, 1.145, 20.907], [4.904, 9.945, 24.618], [3.174, 2.37, 20.47], [10.148, 7.547, 22.6], [3.106, 7.554, 20.53], [6.755, 1.318, 18.98], [4.927, 6.396, 20.999], [8.405, 10.482, 19.221], [5.132, 0.061, 19.018], [6.654, 10.274, 22.805], [8.407, 9.952, 24.616], [6.717, 2.603, 20.55], [3.154, 5.018, 22.806], [6.354, 6.104, 14.932], [6.6, 7.888, 20.456], [10.151, 10.273, 22.794], [8.46, 3.736, 20.775], [3.149, 2.297, 22.61], [8.725, 10.464, 17.017], [4.904, 0.888, 23.096], [10.154, 8.801, 24.184], [1.402, 0.885, 23.083], [10.143, 2.301, 22.604], [1.31, 6.47, 20.955], [10.108, 1.343, 18.916], [8.431, 1.18, 20.942], [8.402, 2.259, 24.567], [4.904, 6.136, 23.094], [4.935, 0.533, 17.025], [3.155, 8.799, 24.188], [6.664, 7.552, 22.609], [3.158, 7.545, 22.605], [3.156, 10.27, 22.797], [4.898, 4.697, 24.626], [4.87, 3.622, 20.819], [4.669, 8.861, 20.18], [1.404, 7.504, 24.553], [4.971, 4.921, 17.202], [5.982, 6.653, 16.756], [8.368, 5.174, 19.17], [8.414, 7.508, 24.566], [6.653, 5.025, 22.812], [3.502, 3.487, 18.714], [8.402, 0.892, 23.089], [1.403, 6.131, 23.087], [4.917, 5.013, 19.326], [4.897, 2.254, 24.572], [3.232, 6.262, 18.998], [4.909, 7.505, 24.564], [8.403, 4.702, 24.623], [10.153, 5.018, 22.802], [3.124, 6.842, 11.92], [6.659, 8.802, 24.194], [10.149, 3.548, 24.194], [1.405, 9.945, 24.609], [9.791, 3.556, 15.542], [1.65, 7.054, 16.25], [9.12, 7.976, 16.803], [5.998, 3.224, 15.077], [0.84, 5.445, 14.534], [2.101, 3.932, 16.376], [4.191, 2.802, 16.482], [6.397, 6.592, 18.929], [3.12, 9.012, 14.756], [7.954, 5.773, 17.13], [9.376, 0.814, 13.902], [9.969, 6.633, 18.716], [1.506, 4.939, 18.335], [5.219, 9.786, 14.993], [10.104, 1.344, 16.022], [4.325, 7.82, 16.535], [1.25, 0.303, 16.998], [5.173, 2.539, 13.008], [2.465, 1.682, 11.695], [3.152, 0.828, 19.064], [7.904, 4.69, 14.918], [10.051, 9.2, 18.818], [6.759, 0.804, 13.439], [9.963, 3.987, 18.752]]}, "structure_after_r2SCAN": {"cell_angstrom": [10.5, 10.5, 30.0], "elements": "Si O Si O O O O O O Si O O O O Si Si O Si O Si O O O O Si O Si Si O O Si O O Si Si Si O O O Si O Si O O O Si Si Si Si O O O O O O O O O O O Si Si O O Si O O Si O O O O O O O Hf Hf O O Hf O O O Hf O O Hf O Hf O O Hf O Hf O O Hf Hf O O Hf O O Hf O O O O Hf Hf Hf O O O O O Hf O Hf O O O O O O O O Hf Hf O O O Hf Hf Hf O O O O O O Hf Hf O O O Th O Th O Th O O O O O Th Th Th O O Th O O Th O O O", "tags": "000101000011010100011110011110011111011001010010000110010001110111100011112121111121212121212111112212112121222211122122222112111221221212221222111111111111111111111111", "positions_angstrom": [[9.522, 5.212, 6.596], [1.116, 10.161, 7.807], [8.882, 2.516, 6.59], [0.812, 7.364, 12.933], [2.77, 6.05, 5.764], [3.368, 6.454, 14.349], [8.828, 3.955, 5.813], [6.67, 3.954, 9.162], [2.35, 8.626, 5.882], [1.227, 9.735, 6.217], [8.148, 2.988, 12.586], [9.39, 5.202, 12.796], [7.623, 1.512, 6.322], [4.569, 8.311, 10.237], [9.323, 7.994, 6.536], [3.369, 4.411, 9.334], [2.025, 3.406, 5.501], [4.542, 7.228, 9.047], [2.175, 1.933, 7.552], [2.928, 0.199, 11.169], [8.49, 0.816, 11.182], [0.736, 1.734, 9.729], [4.477, 0.066, 11.563], [5.944, 7.46, 8.228], [6.15, 8.318, 6.848], [2.035, 9.48, 11.703], [9.299, 3.917, 11.878], [10.395, 8.255, 9.464], [2.853, 0.242, 9.545], [8.635, 5.38, 7.964], [1.447, 2.0, 6.095], [6.75, 9.533, 10.441], [6.188, 2.17, 11.008], [5.421, 9.195, 11.336], [8.134, 1.304, 12.755], [1.389, 2.719, 10.902], [1.71, 0.561, 5.374], [4.25, 3.102, 9.615], [4.956, 5.018, 12.448], [3.375, 7.465, 6.332], [9.518, 6.581, 5.754], [2.972, 7.773, 15.296], [7.717, 8.217, 6.428], [4.246, 5.741, 9.624], [3.365, 7.484, 7.958], [2.111, 4.739, 6.478], [1.79, 7.862, 11.818], [8.258, 4.146, 8.939], [6.875, 0.624, 7.489], [3.033, 4.495, 7.773], [9.944, 7.774, 8.042], [5.675, 8.706, 12.808], [0.206, 3.098, 11.902], [5.924, 9.937, 6.941], [8.842, 2.826, 8.187], [9.405, 9.208, 10.184], [4.935, 7.755, 5.877], [0.576, 4.932, 6.976], [10.242, 9.147, 5.848], [1.084, 7.619, 10.235], [8.116, 10.243, 10.036], [5.801, 2.668, 9.583], [5.98, 1.523, 8.481], [3.946, 1.606, 14.361], [3.598, 5.753, 12.866], [8.99, 4.323, 10.345], [6.948, 8.63, 15.882], [1.67, 0.915, 8.704], [10.326, 1.927, 6.218], [8.086, 10.448, 8.334], [2.03, 4.05, 10.202], [2.491, 4.544, 13.011], [6.718, 9.522, 18.532], [1.606, 9.134, 19.733], [1.347, 4.968, 24.224], [10.122, 8.047, 20.02], [8.352, 6.413, 22.694], [6.616, 4.253, 18.66], [8.384, 9.211, 20.325], [1.212, 0.318, 18.65], [9.496, 6.718, 14.965], [1.412, 3.891, 19.994], [6.595, 2.577, 22.218], [10.096, 2.926, 20.082], [1.34, 2.524, 24.162], [4.932, 1.374, 20.511], [3.095, 3.82, 23.801], [8.318, 6.7, 20.445], [6.597, 3.827, 23.805], [1.279, 1.405, 20.512], [4.85, 10.218, 24.221], [3.115, 2.656, 20.098], [10.094, 7.82, 22.203], [3.076, 7.84, 20.15], [6.713, 1.572, 18.606], [4.886, 6.67, 20.62], [8.358, 10.721, 18.848], [5.091, 0.315, 18.674], [6.6, 10.547, 22.408], [8.352, 10.225, 24.219], [6.658, 2.866, 20.164], [3.1, 5.291, 22.409], [6.252, 6.361, 14.604], [6.56, 8.145, 20.082], [10.096, 10.546, 22.397], [8.391, 4.01, 20.394], [3.094, 2.57, 22.213], [8.673, 10.668, 16.692], [4.85, 1.161, 22.699], [10.1, 9.074, 23.787], [1.347, 1.158, 22.686], [10.088, 2.574, 22.207], [1.254, 6.721, 20.523], [10.068, 1.606, 18.493], [8.403, 1.454, 20.546], [8.348, 2.532, 24.17], [4.85, 6.409, 22.697], [4.911, 0.747, 16.701], [3.101, 9.072, 23.791], [6.61, 7.825, 22.212], [3.103, 7.818, 22.208], [3.102, 10.543, 22.4], [4.844, 4.97, 24.229], [4.819, 3.891, 20.463], [4.623, 9.13, 19.811], [1.349, 7.777, 24.156], [4.881, 5.17, 16.858], [5.898, 6.888, 16.428], [8.289, 5.43, 18.788], [8.359, 7.781, 24.169], [6.599, 5.298, 22.415], [3.401, 3.817, 18.4], [8.348, 1.165, 22.692], [1.349, 6.404, 22.69], [4.86, 5.282, 18.974], [4.842, 2.527, 24.174], [3.207, 6.559, 18.63], [4.855, 7.778, 24.167], [8.349, 4.975, 24.226], [10.098, 5.292, 22.405], [3.1, 6.917, 11.808], [6.605, 9.075, 23.797], [10.095, 3.821, 23.797], [1.35, 10.218, 24.212], [9.692, 3.8, 15.219], [1.61, 7.195, 16.006], [9.065, 8.246, 16.404], [5.835, 3.454, 14.783], [0.819, 5.501, 14.342], [1.912, 4.106, 16.138], [4.06, 3.01, 16.231], [6.355, 6.845, 18.568], [3.065, 9.111, 14.408], [7.831, 5.976, 16.766], [9.299, 0.945, 13.801], [9.886, 6.894, 18.327], [1.415, 5.272, 18.094], [5.167, 9.973, 14.753], [10.063, 1.664, 15.86], [4.243, 8.081, 16.3], [1.248, 0.546, 16.669], [4.987, 2.746, 12.803], [2.478, 1.723, 11.649], [3.122, 1.147, 18.672], [7.777, 4.928, 14.628], [10.034, 9.464, 18.476], [6.66, 0.957, 13.343], [9.887, 4.236, 18.372]]}, "run_times": ["melt and quench of 2 cells with the learned potential PET-MAD, 64 runs (168 atoms): 2,776 to 5,001 s each on 4 vCPUs (AMD EPYC, Intel Xeon).", "r²SCAN relaxation, 127 runs (168 atoms): 162 to 802 s each on 16 vCPUs (AMD EPYC, Intel Xeon).", "HSE06 single point, 4 runs (168 atoms): 509 to 933 s each on 16 vCPUs (AMD EPYC, Intel Xeon)."]}